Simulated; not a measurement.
{"formula": "Ba2PdBi3", "space_group": "Pmm2", "property": "Bader charges", "method": {"name": "r²SCAN+rVV10, with Bader's analysis of the density", "program": "our DFT code", "known_error": "In our tests on over 100 crystals, our DFT code's and VASP's mean charges of an element differed by 0.01 e in the median, and by about 0.3 e at most, in perchlorates, where our DFT code's match a calculation with all the electrons."}, "notes": ["Sites are numbered by element in the order of the structure's list, and are given only where an element's atoms differ by 0.05 e or more.", "A Bader charge is not an oxidation state: in a salt it's usually smaller, and in an alloy it also counts how the atoms share the space.", "Our own script averages the atoms' charges, and gives any maximum of the density on a bond between two like atoms of a non-metal or metalloid to those atoms.", "Electrons between the atoms, as in an electride, count as an atom's unless the density has a maximum there.", "The values leave out spin–orbit coupling."], "values": {"mean_charges_e": {"Ba": 1.3, "Pd": -0.72, "Bi": -0.63}, "charges_of_unlike_sites_e": {"Bi1": -0.56, "Bi2": -0.68, "Bi3": -0.64}, "mean_basin_volumes_Å3": {"Ba": 29.9, "Pd": 29.4, "Bi": 40.5}}, "structure": {"cell": {"a": 4.799, "b": 4.999, "c": 8.781}, "sites": [["Ba", "1a", 0, 0, 0], ["Ba", "1b", 0, 0.5, 0.4835], ["Pd", "1c", 0.5, 0, 0.301], ["Bi", "1c", 0.5, 0, 0.6093], ["Bi", "1d", 0.5, 0.5, 0.1845], ["Bi", "1d", 0.5, 0.5, 0.8193]], "relaxed_in": "r²SCAN+rVV10", "starting_structure": "a calculated one from the Alexandria database"}, "ground_state": {"method": "r²SCAN+rVV10", "program": "our DFT code", "energy_above_hull_meV_per_atom": 82, "magnetic_order": "none"}, "run_times": {"this_property": ["Our DFT code, r²SCAN+rVV10 single point with Bader charges (6 atoms, 392 k-points): 33 s on 4 vCPUs (AMD EPYC)."]}}